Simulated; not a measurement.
{"formula": "Hf4SnTe5", "space_group": "C2/m", "property": "Mössbauer parameters", "of": {"nucleus": "119Sn"}, "method": {"name": "r²SCAN+rVV10", "program": "dft", "known_error": "In our tests its isomer shifts missed 27 measured ones by 0.12 mm/s on average, and its splittings were typically a quarter off, and too large for tin(II)."}, "notes": ["The parameters are for atoms at rest. Velocities are for the γ ray of 23.87 keV. The splitting has the sign of eQVzz, for the excited level's tabulated quadrupole moment Q of −132 mb (Stone, IAEA, INDC(NDS)-0833, 2021).", "The isomer shift is against CaSnO₃ or SnO₂, from the density at the nucleus by a straight line that is fitted to the measured shifts of 27 sites. How well it ranks similar crystals hasn't been tested.", "Spin–orbit coupling is left out, which can move the gradients at and beside Hf, Sn and Te. In our tests it moved some heavy elements' by next to nothing, and Bi's in Bi₂Se₃ by over half."], "structure": {"cell": {"a": 17.508, "b": 3.993, "c": 8.198, "beta": 101.69}, "sites": [["Hf", "4i", 0.1663, 0, 0.0773], ["Hf", "4i", 0.5036, 0, 0.2439], ["Sn", "2a", 0, 0, 0], ["Te", "2c", 0, 0, 0.5], ["Te", "4i", 0.3325, 0, 0.1836], ["Te", "4i", 0.3314, 0, 0.6673]], "relaxed_in": "r²SCAN+rVV10", "starting_structure": "a guess, made by putting other elements into a known structure and scaling its cell"}, "values": {"sites": {"Sn": {"isomer_shift_mm_per_s": 1.78, "quadrupole_splitting_mm_per_s": -0.12, "Vzz_1e21_V_per_m2": 1.4, "asymmetry": 0.55, "Vzz_axis": "at 65° to its shortest bond (to Hf)"}}}, "ground_state": {"method": "r²SCAN+rVV10", "program": "dft", "energy_above_hull_meV_per_atom": 113, "magnetic_order": "none"}, "notes_on_the_results": {"notes": ["At Sn, a coarser mesh of k-points changes the quadrupole splitting by 0.01 mm/s.", "By Löwdin's projections, Sn's valence shell holds 1.33 s and 3.29 p electrons, of which the p orbital along the axis of Vzz holds 1.10 electrons, and the two across it 1.09 each on average. These counts move charge from anions to cations, so they compare only between sites with like neighbours, and to about 0.03 electron. In our tests an imbalance of under 0.2 electron followed the gradient poorly. In a few test crystals an s electron was worth about +3.6 mm/s of shift, and a p electron −0.4."]}, "run_times": {"this_property": ["r²SCAN+rVV10 single point with electric field gradients, 2 runs (10 atoms): 26 s (756 k-points) and 42 s (1,536 k-points) on 16 vCPUs (AMD EPYC).", "r²SCAN+rVV10 single point (10 atoms, 360 k-points): 51 s on 16 vCPUs (Intel Xeon).", "Together these used 32 vCPU-minutes."]}}